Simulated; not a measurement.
{"formula": "TlPbMnCl6", "space_group": "P1", "property": "band gap", "method": {"name": "HSE06, without phonons or spin–orbit coupling, but for the values that name the coupling", "program": "dft", "known_error": "In our tests on 44 magnetic insulators of 3d metals, HSE06 missed the measured gap, mostly an edge of absorption, by 0.7 eV on average, and was usually too wide."}, "notes": ["That is with the moments along c, and is only an estimate, since a magnet's band edges may be other states in the two methods.", "Coordinates of k are in the reciprocal axes of the conventional cell.", "The remaining notes are on the crystal's structure and ground state.", "r²SCAN+U+rVV10 can choose the wrong magnetic order, or give one to a crystal that really has none.", "With a U, an order of the d orbitals can distort a crystal far more than it really does."], "values": {"band_gap_eV": 1.73, "gap_type": "direct", "valence_top_at": "zone-boundary point k = (0.5, −0.5, 0)", "conduction_bottom_at": "zone-boundary point k = (0.5, −0.5, 0)", "least_direct_gap_eV": 1.73, "band_gap_with_spin_orbit_eV": 1.73, "sizes_of_the_largest_moments_within_atomic_spheres_μB": {"Mn": 3.72}}, "structure": {"cell": {"a": 5.622, "b": 6.657, "c": 6.931, "alpha": 61.7, "beta": 88.31, "gamma": 89.59}, "sites": [["Tl", "1a", 0, 0, 0], ["Pb", "1a", 0.3909, 0.3452, 0.2909], ["Mn", "1a", 0.2741, 0.6792, 0.6462], ["Cl", "1a", 0.0113, 0.456, 0.021], ["Cl", "1a", 0.0305, 0.5522, 0.4636], ["Cl", "1a", 0.0381, 0.0019, 0.5407], ["Cl", "1a", 0.4927, 0.3568, 0.744], ["Cl", "1a", 0.4968, 0.7865, 0.8561], ["Cl", "1a", 0.508, 0.9278, 0.2866]], "relaxed_in": "r²SCAN+U+rVV10 (U = 1.7 eV on Mn)", "starting_structure": "a calculated one from the Alexandria database"}, "ground_state": {"method": "r²SCAN+U+rVV10", "program": "dft", "energy_above_hull_meV_per_atom": 61, "band_gap_eV": 0.83, "band_gap_with_spin_orbit_eV": 0.83, "magnetic_order": "ferromagnetic"}, "notes_on_the_results": {"notes": ["Both edges belong to the majority spin.", "Spin–orbit coupling doesn't change the gap in r²SCAN+U+rVV10 on this structure, and so is taken not to change HSE06's.", "The coupling changes the ground state's gap by at most a third, and on average narrows its direct gaps by under a third of the least one, so the bands are taken not to be inverted by it.", "The remaining notes are on the crystal's structure and ground state.", "The crystal's relaxation began in space group C2 with 9 atoms in the primitive cell, and didn't keep that symmetry."]}, "run_times": {"this_property": ["HSE06 single point with band energies (9 atoms, 36 k-points, bands at 10 k-points, spin-polarised): 45 s on 16 vCPUs (Intel Xeon)."]}}